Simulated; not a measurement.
{"formula": "Ni5IrZn6", "space_group": "Cmmm", "property": "optical response and colour of a metal", "method": {"name": "r²SCAN", "program": "dft", "known_error": "In our tests on 21 metals, its reflectance near 633 nm missed the measured one by 4 percentage points in the median, but by 19 to 28 in copper, TiN and AuAl₂, and in an earlier test by 38 in VN."}, "notes": ["The spectrum is that of independent particles, without local fields or spin–orbit coupling. The free electrons' damping isn't calculated, but taken as 0.1 eV. The transitions between bands are smeared by 0.1 eV, and their lifetimes, which would smooth peaks and dips, are left out.", "A reflectance is a flat surface's at normal incidence, and the colour is that of its mirror reflection in daylight. They and ε are means over polarisations. The film is free-standing and has that mean ε, and the sunlight is AM1.5G. The sphere is far smaller than the wavelength, and a value for a range is a mean over photon energy.", "The lowest plasmon is taken as the first energy at which ε₁ rises through zero with an ε₂ under 2, or under 5 if that zero is sharp. The strongest peak of energy loss can lie far higher. Over 8 eV ε₁ often grazes zero, so the plasmon can be many eV wide, and another zero could have counted. Its energy hasn't been tested against measurement."], "structure": {"cell": {"a": 4.072, "b": 12.213, "c": 5.762}, "sites": [["Ni", "2a", 0, 0, 0], ["Ni", "4i", 0, 0.332, 0], ["Ni", "4j", 0, 0.3345, 0.5], ["Ir", "2d", 0, 0, 0.5], ["Zn", "4l", 0, 0.5, 0.2378], ["Zn", "8n", 0, 0.1703, 0.2463]], "relaxed_in": "r²SCAN", "starting_structure": "a calculated one from the Alexandria database"}, "values": {"unscreened_plasma_energy_of_free_electrons_eV": 4.98, "least_unscreened_plasma_energy_over_polarisations_eV": 4.79, "polarisation_of_plasmon_and_onset": "none, as they are those of the mean ε", "lowest_plasmon_eV": 14.22, "interband_onset_eV": null, "reflectance_percent": {"450 nm": 49, "550 nm": 58, "633 nm": 60, "650 nm": 60}, "permittivity_at_633_nm": {"ε1": -6.3, "ε2": 18}, "interband_ε2": {"0.5 eV": 48, "0.75 eV": 32, "1 eV": 29, "1.25 eV": 26, "1.5 eV": 22, "2 eV": 17, "3 eV": 7.7, "5 eV": 9.4}, "plasmonic_quality_−ε1/ε2_at_633_nm": 0.35, "colour_CIELAB": {"L*": 81, "a*": -2, "b*": 8, "C*": 8}, "sunlight_absorbed_by_an_opaque_piece_percent": 38, "daylight_through_a_10_nm_film_percent": 29, "width_of_hyperbolic_range_eV": 0.0, "absorption_of_a_small_sphere_in_water_um2_per_um3": {"400 to 700 nm": 23, "700 to 1350 nm": 5.6}, "mean_interband_ε2_from_800_to_2500_nm": 30}, "ground_state": {"method": "r²SCAN", "program": "dft", "energy_above_hull_meV_per_atom": 3, "magnetic_order": "none"}, "notes_on_the_results": {"notes": ["The free electrons' plasma energy is 4.98 eV (5.1 along a, 4.8 along b and 5.0 along c). The mean ε₁ first rises through zero at 3.27 eV, but with an ε₂ of 6.9 that is too damped to count as a plasmon. The lowest zero that is sharp, or has little loss, is the plasmon at 14.22 eV.", "Up to 8 eV, the mean ε₂ of the transitions between bands has a local peak of 11 at 4.6 eV. It is already over 1 at 0.3 eV, the lowest energy that is looked at, so no onset is given. A clear window, in which it stays under 1 just above the plasmon, is looked for only where the plasmon lies under 5 eV.", "Between 0.5 and 5 eV, a small sphere of it in water absorbs with its most prominent peak at 3.18 eV, where its cross-section for each volume is 41 μm² per μm³ and ε is −1.1 + 7.2i for the polarisation that absorbs most. By 5 eV that cross-section has risen further, to 54. The sphere's plasmon needs ε₁ near −3.5 and a small ε₂.", "From 7.47 eV to 7.68 eV, ε₁ is negative for one polarisation and positive for another, and that is the widest of several such stretches. But to count as hyperbolic it has to be larger in size than ε₂ in both, and no such range is 0.05 eV wide. Within that stretch it comes nearest at 7.60 eV, where ε is −0.17 + 5.8i along a, 0.19 + 5.8i along b and 0.10 + 5.8i along c."]}, "run_times": {"this_property": ["r²SCAN single point with independent-particle optics (12 atoms, 432 k-points, 216-point k-mesh for the optics, 170 bands, k·p interpolation between the k-points): 3.0 min on 4 vCPUs (AMD EPYC)."]}}